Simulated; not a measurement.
{"formula": "Pt2SnSb3", "space_group": "Pm", "property": "plasma frequency and Fermi velocity", "method": {"name": "r²SCAN", "program": "The DFT code and BoltzTraP2 26.3.1", "known_error": "In our tests on 28 metals, its plasma frequencies missed the measured ones by 13% in the median and were mostly too high, most of all in the magnets Fe and FeSn, at 1.7 and 2.6 times the measured."}, "notes": ["BoltzTraP2 interpolated the bands from 1038 irreducible k-points. The sums over the Fermi surface are at 300 K, without spin–orbit coupling. The plasma frequency is Drude's, unscreened. All electrons are taken to have one mean free path λ, which isn't calculated. Correlations that make electrons heavier are left out."], "values": {"plasma_frequency_eV": 3.8, "rms_fermi_velocity_1e5_m_per_s": 7.67, "resistivity_times_mean_free_path_1e-16_ohm_m2": 27.1, "lowest_plasma_frequency_eV": 2.48, "highest_plasma_frequency_eV": 4.92, "resistivity_times_mean_free_path_along_best_axis_1e-16_ohm_m2": 16.2, "resistivity_times_mean_free_path_along_worst_axis_1e-16_ohm_m2": 63.7}, "structure": {"cell": {"a": 5.368, "b": 4.005, "c": 6.607, "beta": 90.85}, "sites": [["Pt", "1a", 0, 0, 0], ["Pt", "1b", 0.4933, 0.5, 0.5031], ["Sn", "1a", 0.7845, 0, 0.3626], ["Sb", "1a", 0.2034, 0, 0.6337], ["Sb", "1b", 0.289, 0.5, 0.135], ["Sb", "1b", 0.7076, 0.5, 0.8682]], "relaxed_in": "r²SCAN", "starting_structure": "a calculated one, made by putting other elements into a structure from the Materials Project or the Crystallography Open Database and relaxing it with the learned potential PET-OMat"}, "ground_state": {"method": "r²SCAN", "program": "dft", "energy_above_hull_meV_per_atom": 0, "magnetic_order": "none"}, "notes_on_the_results": {"notes": ["The plasma frequency is 4.92 eV along b, 3.58 at 7° from the normal to the bc plane and 2.48 at 7° from c, with a root mean square of 3.80. On their own k-mesh, these sums have 0.22 states per eV and atom at the Fermi level.", "The resistivity times λ is 16.2 × 10⁻¹⁶ Ω m² along b, 29.9 at 7° from the normal to the bc plane and 63.7 at 7° from c, with a harmonic mean of 27.1."]}, "run_times": {"this_property": ["r²SCAN single point with band energies (6 atoms, 320 k-points, bands at 140 k-points): 26 s on 4 vCPUs (AMD EPYC).", "r²SCAN single point with band energies, 4 runs (6 atoms, 320 k-points): from 14 s (bands at 387 k-points) to 36 s (bands at 320 k-points) on 16 vCPUs, summing to 94 s.", "BoltzTraP2, band interpolation and Boltzmann transport, 3 runs (6 atoms): from 8 s (5 bands, 140 irreducible k-points) to 11 s (6 bands, 1,038 irreducible k-points) on 4 vCPUs (AMD EPYC), summing to 30 s.", "Together these used 29 vCPU-minutes."]}}